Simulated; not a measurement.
{"formula": "Ga3AlAs4", "space_group": "P-43m", "property": "a dopant's or impurity's charge states, levels and formation energy", "of": {"defect": "In on Ga's site"}, "series": ["Guests on Ga's site in Ga3AlAs4 (P-43m)", "In on Ga's site in different crystals"], "results": {"r²SCAN": {"method": {"name": "r²SCAN supercell at one k-point, searched from several starting structures in PBEsol, corrected for its size, and set against HSE06's band edges, with the energies of the states that are stable or nearly so from a larger supercell of 96 atoms at four k-points", "program": "VASP 6.6.1 for the supercells and the alignment of the band edges, and our DFT code for the host's permittivities, gap in HSE06 and competing phases, with our own scripts for the search, the relaxations and the size correction", "known_error": "As it's run here, against 16 measured levels of s and p elements on a site (12 in Si or Ge), this method was 0.09 eV off on average, or 7% of the gap (34% at worst), where guessing mid-gap is 31% off. That passed our mark. It gave no value for 2 more. The tests of the method as it's run here weren't blind: the calculation, and our rules for which values count, were refined after results on those cases had been seen, though nothing was fitted to them. Formation energies were checked only for 8 interstitial 3d metals in Si, and were 0.43 eV (16%) from measured ones on average, and mostly too low.", "formation_energies": "They are VASP's, all raised by 0.01 eV, which is our DFT code's difference from it on single points at a charge of 0, each with its own elements. That is because VASP's PAW files here are lighter."}, "values": {"host_band_gap_in_HSE06_eV": 1.67, "stable_charges": [0], "transition_levels": [], "formation_energy_with_fermi_level_at_valence_band_top_eV": {"0": 0.15}, "formation_energy_with_fermi_level_in_mid_gap_eV": 0.15, "growth_for_these_energies": {"favours_the_defect": "most", "chemical_potentials_from_elements_at_0_K_eV": {"In": 0.0, "Ga": -0.13}, "in_equilibrium_with": ["solid InAs from the Materials Project", "solid GaAs from the Materials Project"]}}, "bader_charges": {"method": "Bader's partition of r²SCAN's density in our DFT code, on VASP's structures and spins, in units of e. They are usually much smaller than formal charges.", "by_the_cell's_charge": {"0": {"guest": 0.83, "atom_that_it_replaces": 0.77, "nearest_neighbours": [{"element": "As", "count": 4, "mean_charge": -1.13, "in_the_perfect_crystal": -1.1}]}}}, "second_code": {"method": "Our DFT code repeated the stable states in r²SCAN as single points on VASP's structures and spins, with its own PAW files and its own energies of the elements. It then searched each for a lower electronic state, with the spin free and the atoms held. The structures, the band edges, any change in a larger supercell and any hydrogen-like estimate are taken from the first calculation, so those aren't checked.", "formation_energy_from_the_elements_in_mid_gap": {"VASP_eV": 0.27, "dft_eV": 0.28, "difference_as_percent": 2.6}, "search_by_charge": {"0": "It found no state more than 0.05 eV lower."}}}, "HSE06": {"method": {"name": "HSE06 supercell at one k-point, with the atoms relaxed from where r²SCAN left them after a search in PBEsol, and corrected for its size, with r²SCAN's changes of energy in a larger supercell of 96 atoms at four k-points", "program": "Our DFT code, after the semilocal runs in VASP 6.6.1, with our own scripts for the search, the relaxations and the size correction", "known_error": "As it's run here, against 18 measured levels of s and p elements on a site (13 in Si or Ge), this method was 0.08 eV off on average, or 9% of the gap (36% at worst), and mostly too high, where guessing mid-gap is 32% off. That passed our mark. The tests of the method as it's run here weren't blind: the calculation, and our rules for which values count, were refined after results on those cases had been seen, though nothing was fitted to them."}, "values": {"host_band_gap_eV": 1.67, "stable_charges": [0], "transition_levels": []}}, "DD-RSH-CAM": {"method": {"name": "DD-RSH-CAM supercell at one k-point, with the atoms relaxed from where r²SCAN left them after a search in PBEsol, and corrected for its size, with r²SCAN's changes of energy in a larger supercell of 96 atoms at four k-points", "program": "Our DFT code, after the semilocal runs in VASP 6.6.1, with our own scripts for the search, the relaxations and the size correction", "known_error": "As it's run here, against 16 measured levels of s and p elements on a site (13 in Si or Ge), this method was 0.10 eV off on average, or 10% of the gap (42% at worst), and mostly too high, where guessing mid-gap is 31% off. That passed our mark. It gave no value for 2 more. The tests of the method as it's run here weren't blind: the calculation, and our rules for which values count, were refined after results on those cases had been seen, though nothing was fitted to them."}, "values": {"host_band_gap_eV": 1.89, "stable_charges": [0], "transition_levels": []}}}, "agreement": "The functionals r²SCAN, HSE06 and DD-RSH-CAM agree that this defect stays neutral, with no donor or acceptor level. These results aren't independent: the hybrids start from r²SCAN's structures and spins, or from each other's, and try no other charge, and r²SCAN takes HSE06's band edges.", "formation_energy_from_the_elements_in_mid_gap": {"about": "The guest comes from its element at 0 K, and any atom that it replaces returns to its own, so no compound limits their chemical potentials. The Fermi level is in the middle of HSE06's gap, and each method has its own lowest charge there. The elements have r²SCAN's structures and magnetic orders in each method, but for weak moments and moves worth under 0.05 eV, and any change that r²SCAN found in a larger supercell is added in each. Unless it's noted otherwise, the r²SCAN and rev-vdW-DF2 values are VASP's, shifted by our DFT code's difference from it on single points in r²SCAN. The HSE06 value comes from the same code and supercells as its levels, with no dispersion forces. The rev-vdW-DF2 value comes from single points in VASP on r²SCAN's structures and spins, at each charge within 0.5 eV of the lowest in r²SCAN. HSE06's and rev-vdW-DF2's formation energies haven't been checked against measurements.", "r²SCAN": {"program": "VASP, shifted towards our DFT code", "charge": 0, "energy_eV": 0.28}, "HSE06": {"program": "our DFT code", "charge": 0, "energy_eV": 0.38, "by_charge_with_fermi_level_at_valence_band_top_eV": {"0": 0.38}}, "rev-vdW-DF2": {"program": "VASP, shifted towards our DFT code", "charge": 0, "energy_eV": 0.49}, "agreement": {"on_the_sign": "they agree", "spread_eV": 0.21, "spread_as_percent_of_the_mean_size": 55}}, "explaining_quantities": {"about": "These are for the first supercell, and the charges that came out stable, except those whose energy is only an estimate. Each functional relaxes from the last one's structure, and stops once it's predicted to gain under 8 meV more (16 in r²SCAN, after its first step), so distances may be a few hundredths of an Å off its own minimum, or still the last one's. One k-point can split bonds that should be equal, by as much as 6% for a soft centre in a narrow gap, and so a splitting of that size doesn't show a real distortion. A guest's move off its site may be false too. Orbitals are Kohn–Sham ones at the supercell's one k-point, which misses the band edges, and count from that functional's own valence-band top with no correction for the cell's charge, so they aren't transition levels. The nearest atoms needn't all be bonded.", "host_band_edges_on_r²SCAN's_structure_with_the_mean_potentials_aligned": {"r²SCAN": {"valence_band_top_eV": 0.0, "conduction_band_bottom_eV": 1.28}, "HSE06": {"valence_band_top_eV": -0.18, "conduction_band_bottom_eV": 1.49}}, "host_static_permittivity_in_r²SCAN_principal_values": [12.6, 12.6, 12.6], "r²SCAN": {"moments_and_shares": "within VASP's atomic spheres", "nearest_atoms_of_the_replaced_atom_Å": {"As": [2.46, 2.46, 2.46, 2.46]}, "by_charge": {"0": {"no_atom_moved_in_this_functional": true, "nearest_atoms_Å": {"As": [2.6, 2.6, 2.6, 2.6]}, "guest_off_its_site_Å": 0.01, "largest_move_of_a_host_atom_Å": 0.15, "the_cell's_moment_μB": 0, "highest_filled_orbital": {"eV": -0.61, "percent_on_the_guest": 3}, "lowest_empty_orbital": {"eV": 1.94, "percent_on_the_guest": 2}}}}, "HSE06": {"moments_and_shares": "Hirshfeld's and Voronoi's, in our DFT code", "nearest_atoms_of_the_replaced_atom_Å": {"As": [2.46, 2.46, 2.46, 2.46]}, "by_charge": {"0": {"no_atom_moved_in_this_functional": true, "nearest_atoms_Å": {"As": [2.6, 2.6, 2.6, 2.6]}, "guest_off_its_site_Å": 0.01, "largest_move_of_a_host_atom_Å": 0.15, "the_cell's_moment_μB": 0, "highest_filled_orbital": {"eV": -0.65, "percent_on_the_guest": 3}, "lowest_empty_orbital": {"eV": 2.28, "percent_on_the_guest": 2}}}}, "DD-RSH-CAM": {"moments_and_shares": "Hirshfeld's and Voronoi's, in our DFT code", "nearest_atoms_of_the_replaced_atom_Å": {"As": [2.46, 2.46, 2.46, 2.46]}, "by_charge": {"0": {"nearest_atoms_Å": {"As": [2.58, 2.59, 2.59, 2.59]}, "guest_off_its_site_Å": 0.0, "largest_move_of_a_host_atom_Å": 0.13, "the_cell's_moment_μB": 0, "highest_filled_orbital": {"eV": -0.63, "percent_on_the_guest": 2}, "lowest_empty_orbital": {"eV": 2.31, "percent_on_the_guest": 2}}}}}, "structure": {"host": {"relaxed_in": "r²SCAN", "relaxed_by": "our DFT code", "cell": {"a": 5.671}, "sites": [["Ga", "3c", 0, 0.5, 0.5], ["Al", "1a", 0, 0, 0], ["As", "4e", 0.2498, 0.2498, 0.2498]], "starting_structure": "an ordered model of a disordered alloy, made by putting other elements into a structure from the Materials Project or the Crystallography Open Database and relaxing it with the learned potential PET-OMat"}, "defect_in_r²SCAN": {"supercell_vectors_Å": [[-5.671, -5.671, 5.671], [-5.671, 5.671, 5.671], [-5.671, 0.0, -11.342]], "the_16_nearest_atoms_from_the_guest_by_charge_Å": {"0": [["As", 1.5, -1.5, -1.5], ["As", -1.5, -1.5, 1.5], ["As", 1.5, 1.51, 1.5], ["As", -1.5, 1.51, -1.5], ["Ga", 2.86, 0.0, -2.85], ["Ga", -2.87, 0.0, 2.85], ["Al", 0.0, -2.86, -2.86], ["Al", 0.0, -2.86, 2.86], ["Ga", 2.86, 0.01, 2.86], ["Ga", 2.86, -2.86, 0.0], ["Ga", -2.86, 0.01, -2.86], ["Ga", -2.87, -2.86, 0.0], ["Al", -0.01, 2.87, -2.86], ["Ga", 2.87, 2.87, 0.0], ["Al", 0.0, 2.87, 2.86], ["Ga", -2.87, 2.87, 0.0]]}}}, "notes": {"on all the methods": ["Charges from +2 to −2 were calculated, in a supercell of 48 atoms whose images lie 9.8 Å apart. There, at one mean-value k-point, away from Γ, VASP relaxed 19 defect structures with PBEsol, and then, with r²SCAN, the best at each charge that the defect held. A relaxation stops, often at its first step in the second functional, once it is predicted to gain under 4 meV more in the first or 8 meV in the second (16 after its first step), and that gain is counted. One that runs out of steps may have up to 50 meV left. The size correction (after Kumagai and Oba) uses a static permittivity of 12.6. Of the structures in PBEsol, 4 began from random distortions, at a charge of 0. Where PBEsol left other forms near the best there, the lowest few were relaxed in r²SCAN too. That stage found no clearly lower state that is counted.", "An electron that might trap itself beside it wasn't sought.", "Only the nearest neighbours are listed, so longer bonds may be left out.", "Every value leaves out spin–orbit coupling, which in r²SCAN narrows the host's gap by 0.10 eV (8%).", "The host was relaxed with its symmetry kept. On a coarser k-mesh that both codes took, VASP's gap with the supercell's PAW files differs from our DFT code's in HSE06 by −0.017 eV (−1.0%), and in DD-RSH-CAM by −0.084 eV (−4.5%). The conduction-band bottom is set by our DFT code's gap, so depths below it from VASP's cells would change by as much against VASP's own.", "DD-RSH-CAM's share of exact exchange comes from the electronic permittivity in r²SCAN, and wasn't made self-consistent. Fitted to the screening in the random-phase approximation on r²SCAN's bands, its inverse range is 1.20 Å⁻¹.", "The search can still miss a lower structure. In 91 settled defects of a random sample, twelve further random starting structures at each charge that they held lowered the least energy at some Fermi level by over 0.1 eV in 11, in r²SCAN's first supercell. The median of those falls was 0.4 eV (17% of the gap), and the largest 1.9 eV. Counting unstable charges too, 27 of 424 states fell by over 0.1 eV. This record's values include no such further random structures.", "To scale any error here, 0.1 eV is 6% of this crystal's gap in HSE06. The tests and other runs of ours that the methods' notes cite mostly used earlier builds of the programs."], "on r²SCAN": ["Aligned by the mean electrostatic potential, HSE06's valence-band top lies 0.18 eV below r²SCAN's, and its conduction-band bottom 0.21 eV above r²SCAN's, whose gap is 1.28 eV with the supercell's settings. Unless it is said below, a deep level stays put while those edges move, so its depth changes by that edge's shift.", "With r²SCAN, VASP also relaxed the states that are stable or nearly so in a larger supercell, of 96 atoms whose images lie 13.9 Å apart, and corrected them likewise. That changed their energies by 0.00 eV at 0. In that cell they and the perfect crystal were last relaxed with four k-points in place of one, which by itself changed their energies by up to 0.01 eV. The results include those changes, while the structures are the first cell's. Any other charge takes the change of the nearest one that was repeated. Counting from the valence-band top, the first cell alone gave no level in the gap.", "The defect is neutral at every Fermi level, with no level in the gap.", "At a charge of 0, it has 4 As at 2.60 Å, where Ga had 4 As at 2.46 Å.", "These energies put the crystal 3 meV per atom above its competing phases of other formulas, which is within the functional's error, so it is taken as level with them, which narrows the chemical potentials' range or fixes them.", "The chemical potentials rest on energies at 0 K in r²SCAN, by our DFT code, of the elements, the host and any competing phases, each relaxed within its symmetry and searched for lower magnetic states in small cells. Those phases were picked from lists of known and predicted crystals by earlier calculations and learned potentials' estimates, so one may have been missed. Unmeasured cells that seem to be only the host with a little of the guest weren't counted.", "The formation energy depends only on the difference between the two chemical potentials, and other pairs may give the same."], "on HSE06": ["Our DFT code then relaxed the perfect cell and one of the defect's structures in HSE06, on the same lattice. The perfect cell's atoms hardly moved. The valence-band top and the gap of 1.67 eV are HSE06's by our DFT code for the crystal's own cell, whose atoms were relaxed likewise, but on a k-mesh and with its symmetry kept. That hardly changed the gap.", "At each structure's end our DFT code searched for a lower electronic state, with the net spin free. The atoms were held in that search, so it can miss a state that is lower only once they have moved. For the states that count it found none more than 0.03 eV lower.", "With r²SCAN, VASP also relaxed the states that are stable or nearly so in a larger supercell, of 96 atoms whose images lie 13.9 Å apart, and corrected them likewise. That changed their energies by 0.00 eV at 0. In that cell they and the perfect crystal were last relaxed with four k-points in place of one, which by itself changed their energies by up to 0.01 eV. HSE06 wasn't run in that cell, and its energies at those charges are given the same changes. Any other charge takes the change of the nearest one that was repeated.", "The defect is neutral at every Fermi level, with no level found in the gap. No positive state was found to be stable in the gap. No negative state was found to be stable in the gap.", "Counting from the valence-band top, the study from r²SCAN's energies, in the same gap, has no level in the gap.", "At a charge of 0, it has 4 As at 2.60 Å, where Ga had 4 As at 2.46 Å.", "The defect's own relaxation in HSE06 gained 0.00 eV at 0."], "on DD-RSH-CAM": ["Our DFT code then relaxed the perfect cell and one of the defect's structures in DD-RSH-CAM, on the same lattice. The perfect cell's atoms moved by up to 0.01 Å, which gained 0.01 eV, and the defect's structures were given the same moves beforehand. The valence-band top and the gap of 1.89 eV are DD-RSH-CAM's by our DFT code for the crystal's own cell, whose atoms were relaxed likewise, but on a k-mesh and with its symmetry kept. That widened the gap by 0.01 eV. DD-RSH-CAM's share of exact exchange falls from 100% at short range to 9% at long range, which is the inverse of the crystal's electronic permittivity, and is half way between at 0.4 Å.", "At each structure's end our DFT code searched for a lower electronic state, with the net spin free. The atoms were held in that search, so it can miss a state that is lower only once they have moved. For the states that count it found none more than 0.03 eV lower.", "With r²SCAN, VASP also relaxed the states that are stable or nearly so in a larger supercell, of 96 atoms whose images lie 13.9 Å apart, and corrected them likewise. That changed their energies by 0.00 eV at 0. In that cell they and the perfect crystal were last relaxed with four k-points in place of one, which by itself changed their energies by up to 0.01 eV. DD-RSH-CAM wasn't run in that cell, and its energies at those charges are given the same changes. Any other charge takes the change of the nearest one that was repeated.", "The defect is neutral at every Fermi level, with no level found in the gap. No positive state was found to be stable in the gap. No negative state was found to be stable in the gap.", "Counting from the valence-band top, the study from r²SCAN's energies, in HSE06's gap of 1.7 eV, has no level in the gap.", "At a charge of 0, it has 4 As at 2.59 Å, where Ga had 4 As at 2.46 Å.", "The defect's own relaxation in DD-RSH-CAM gained 0.00 eV at 0."]}, "run_times": ["HSE06 single point, with a search for lower states, in our DFT code (48 atoms): 113 s on 8 vCPUs (AMD EPYC).", "HSE06 relaxation, with a search for lower states, in our DFT code, 2 runs (48 atoms): 70 to 356 s each on 8 vCPUs (AMD EPYC, Intel Xeon).", "HSE06 band edges of the host in our DFT code (8 atoms): 5 s on 16 vCPUs (AMD EPYC).", "HSE06 relaxation of the host's own cell in our DFT code (8 atoms): 14 s on 8 vCPUs (AMD EPYC).", "HSE06 band edges of the host in our DFT code (8 atoms): 12 s on 8 vCPUs (AMD EPYC).", "DD-RSH-CAM single point, with a search for lower states, in our DFT code (48 atoms): 141 s on 8 vCPUs (AMD EPYC).", "DD-RSH-CAM relaxation, with a search for lower states, in our DFT code, 2 runs (48 atoms): 105 to 232 s each on 8 vCPUs (AMD EPYC).", "DD-RSH-CAM band edges of the host in our DFT code (8 atoms): 8 s on 16 vCPUs (AMD EPYC).", "DD-RSH-CAM relaxation of the host's own cell in our DFT code (8 atoms): 29 s on 8 vCPUs (Intel Xeon).", "DD-RSH-CAM band edges of the host in our DFT code (8 atoms): 76 s on 8 vCPUs (Intel Xeon).", "HSE06 single point of a reference in our DFT code, 2 runs (1 to 4 atoms): 15 to 23 s each on 8 vCPUs (AMD EPYC).", "r²SCAN single point, with a search for lower states, in our DFT code, 2 runs (48 atoms): 27 to 116 s each on 8 vCPUs (AMD EPYC, Intel Xeon).", "r²SCAN single point of a reference in our DFT code, 2 runs (1 to 4 atoms): 3 to 4 s each on 8 vCPUs (AMD EPYC)."]}